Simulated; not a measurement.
{"formula": "Ca4AuIn3", "space_group": "P4/mmm", "property": "orbital make-up of the electronic states", "method": {"name": "r²SCAN, with Löwdin's projections of the states", "program": "our DFT code", "known_error": "In our tests on 61 crystals, our DFT code and VASP agreed within 0.05 eV on a centre and 1 point on a share nine times in ten, but another choice of orbitals often changes a share by 10 to 60% of itself, and typically moves a centre by 0.1 eV, or by 0.3 for an early metal's d and 0.7 for a metal's p."}, "notes": ["Our DFT code projects the states on free atoms' orbitals, made orthogonal by Löwdin's method, and our own script averages over energy, so counts and shares are approximate.", "A shell's centre is the mean energy of the middle 80% of its filled states, over all its element's atoms, and its marks are the means around their 10% and 90% points. Its count includes its share of the bonds, so a formally empty shell has one too.", "Energies are from the Fermi level, and states are counted down to −12 eV, or −17 for In 5s and In 5p. A shell may have gaps between its marks, so its centre is a mean and needn't be a level. Weight in a distant band can pull a mark far out, and the centre too.", "Densities of states are of both spins, and are converged to about 5%, except beside narrow peaks and in dips. Those at the Fermi level are averaged over about 0.1 eV, so beside a steep edge they take in its tail.", "The rest of the states lies in shells that aren't named, such as most elements' outer s, or in no orbital, as between the atoms. Most metals' empty p shells aren't projected on, so their neighbours' counts and shares take in part of that weight.", "The empty d shell of Ca is projected on for the shares, and not for the counts.", "The d shell of Ca is wide enough to take in part of the neighbours' states, so its weight at the Fermi level can be too high.", "These states are calculated without spin–orbit coupling, which would split Au 5d and In 5p."], "structure": {"cell": {"a": 3.72, "c": 15.599}, "sites": [["Ca", "2g", 0, 0, 0.1116], ["Ca", "2g", 0, 0, 0.3727], ["Au", "1c", 0.5, 0.5, 0], ["In", "1d", 0.5, 0.5, 0.5], ["In", "2h", 0.5, 0.5, 0.244]], "relaxed_in": "r²SCAN", "starting_structure": "a calculated one from the Alexandria database"}, "values": {"filled_shells": {"Au 5d": {"electrons_per_atom": 9.8, "centre_eV": -4.43, "lower_mark_eV": -4.9, "upper_mark_eV": -4.0}, "In 5s": {"electrons_per_atom": 1.6, "centre_eV": -5.28, "lower_mark_eV": -6.8, "upper_mark_eV": -2.3}, "In 5p": {"electrons_per_atom": 2.8, "centre_eV": -1.58, "lower_mark_eV": -4.5, "upper_mark_eV": -0.3}}, "states_at_the_fermi_level_per_eV_per_atom": 0.49, "mean_states_per_eV_per_atom_in_ranges_from_the_fermi_level": {"−1.5 to 0 eV": 0.55, "−0.3 to 0 eV": 0.52, "0 to 0.3 eV": 0.45, "0 to 1.5 eV": 0.46}, "shares_at_the_fermi_level_percent": {"Ca 3d": 40, "In 5p": 39, "In 5s": 3, "Au 5d": 1, "the rest": 17}, "states_at_the_fermi_level_per_eV_per_atom_of_its_element": {"Ca 3d": 0.39, "Au 5d": 0.057, "In 5s": 0.041, "In 5p": 0.51}}, "ground_state": {"method": "r²SCAN", "program": "our DFT code", "energy_above_hull_meV_per_atom": 23, "magnetic_order": "none"}, "notes_on_the_results": {"notes": ["Within 1.5 eV of the Fermi level the density of states, per eV and atom and averaged over about 0.1 eV, is highest (0.67) at −1.20 eV. Within 1.5 eV of the Fermi level it is lowest (0.41) at +0.35 eV."]}, "run_times": {"this_property": ["Our DFT code, r²SCAN single point with density of states, 2 runs (8 atoms, 300 k-points, 1,620-point k-mesh for the density of states): 13 to 16 s each on 16 vCPUs (AMD EPYC).", "Of these, the runs added for the analysis of the shells (methods run: r²SCAN) used 3.5 vCPU-minutes.", "Of these, the runs added for the analysis of the Fermi level (methods run: r²SCAN) used 4.3 vCPU-minutes.", "A calculation may also rest on runs that weren't added for it."]}}